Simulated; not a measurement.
{"formula": "Ba3Sr4O7", "space_group": "Immm", "property": "dielectric response", "method": {"name": "r²SCAN perturbation theory, at 0 K", "program": "dft", "known_error": "In our tests against measurements, in r²SCAN, electronic permittivities of main-group and closed-shell compounds were typically 4% too high (65 crystals), and static ones from 20 to 40 were 16% off (20, mostly measured at room temperature)."}, "notes": ["The indices and the reflectance, at normal incidence, hold well below the gap and above the vibrations, and the polarisability is by Clausius and Mossotti's relation. A single permittivity is a mean over directions, and the single index and the reflectance follow from the mean electronic permittivity. The principal indices are listed lowest first, and the birefringence is their spread.", "Tensors have x along a and y in the plane of a and b, and a Born tensor is that of the atom at its site's listed position, with a row for each direction of the field. An element's sites are numbered in the structure's order.", "The listed frequencies are harmonic, at Γ and transverse, with each degenerate set given once. Stability away from Γ wasn't calculated.", "The remaining notes are on the crystal's structure and ground state.", "The gap in r²SCAN is typically 20 to 30% too narrow, by our tests."], "values": {"static_permittivity": 36.6, "electronic_permittivity": 3.7, "ionic_permittivity": 32.9, "refractive_index": 1.92, "principal_refractive_indices": [1.92, 1.923, 1.927], "birefringence": 0.007, "reflectance_below_the_gap": 0.1, "electronic_polarisability_Å3_per_formula_unit": 30.0, "static_permittivity_tensor": [[38.7, 0, 0], [0, 43.0, 0], [0, 0, 28.0]], "electronic_permittivity_tensor": [[3.7, 0, 0], [0, 3.71, 0], [0, 0, 3.69]], "born_charges_e": [{"site": "Ba1", "mean": 2.71, "tensor": [[2.65, 0, 0], [0, 2.74, 0], [0, 0, 2.75]]}, {"site": "Ba2", "mean": 2.71, "tensor": [[2.64, 0, 0], [0, 2.76, 0], [0, 0, 2.73]]}, {"site": "Sr1", "mean": 2.43, "tensor": [[2.48, 0, 0], [0, 2.38, 0], [0, 0, 2.43]]}, {"site": "Sr2", "mean": 2.4, "tensor": [[2.44, 0, 0], [0, 2.42, 0], [0, 0, 2.35]]}, {"site": "O1", "mean": -2.52, "tensor": [[-2.34, 0, 0], [0, -2.91, 0], [0, 0, -2.31]]}, {"site": "O2", "mean": -2.6, "tensor": [[-2.76, 0, 0], [0, -2.26, 0], [0, 0, -2.79]]}, {"site": "O3", "mean": -2.5, "tensor": [[-2.6, 0, 0], [0, -2.29, 0], [0, 0, -2.62]]}, {"site": "O4", "mean": -2.53, "tensor": [[-2.35, 0, 0], [0, -2.92, 0], [0, 0, -2.32]]}], "infrared_active_frequencies_cm-1": [57, 68, 80, 85, 105, 109, 119, 119, 121, 126, 149, 154, 164, 168, 226, 249, 262, 263, 279, 337, 441], "permittivity_that_each_adds": [0.01, 0.52, 0.06, 5.41, 11.0, 1.19, 0.1, 3.89, 1.03, 0.03, 1.16, 3.83, 0.59, 0.68, 1.59, 0.87, 0.13, 0.12, 0.68, 0.01, 0.0], "other_optical_frequencies_cm-1": [55, 63, 88, 105, 115, 119, 135, 137, 149, 168, 177, 240, 250, 253, 276, 282, 368, 429], "highest_polar_longitudinal_frequency_cm-1": 451}, "structure": {"cell": {"a": 3.763, "b": 5.336, "c": 26.466}, "sites": [["Ba", "2a", 0, 0, 0], ["Ba", "4i", 0, 0, 0.1451], ["Sr", "4i", 0, 0, 0.2852], ["Sr", "4i", 0, 0, 0.4282], ["O", "2d", 0.5, 0, 0.5], ["O", "4j", 0.5, 0, 0.0735], ["O", "4j", 0.5, 0, 0.2221], ["O", "4j", 0.5, 0, 0.3597]], "relaxed_in": "r²SCAN", "starting_structure": "a calculated one from the Materials Project"}, "ground_state": {"method": "r²SCAN", "program": "dft", "energy_above_hull_meV_per_atom": 36, "magnetic_order": "none"}, "notes_on_the_results": {"notes": ["Of the 32.9 that the ions add to the mean permittivity, 11.0 comes from the vibration at 105 cm⁻¹ (kinetic energy 77% O and 19% Sr), 5.41 from that at 85 cm⁻¹ (46% O, 34% Ba and 20% Sr) and 3.89 from that at 119 cm⁻¹ (48% O and 44% Sr). The lowest vibration that adds 0.1 or more is at 68 cm⁻¹ (50% Sr and 42% Ba), and adds 0.52. The polar vibrations' mean frequency, weighted by what each adds and taken over inverse squares, is 112 cm⁻¹.", "The lowest optical vibration's kinetic energy is 75% Ba and 23% Sr, and the highest one's 90% O.", "The structure's symmetry forbids piezoelectricity."]}, "run_times": {"this_property": ["r²SCAN DFPT Γ-point phonons, permittivity and Born charges with their ground state (14 atoms, 49 k-points, further k-points of its own for the field's response): 91 s on 4 vCPUs (Intel Xeon 6975P-C)."]}}